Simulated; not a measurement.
{"formula": "Zn3(PO4)2", "space_group": "C2/c", "property": "band gap under pressure", "method": {"name": "r²SCAN, from cells of slightly less and more volume with the shape and atoms relaxed, at 0 K", "program": "dft", "known_error": "In our tests of r²SCAN on nine mostly stiff crystals without moments, the gap's dE/d ln V was on average 1.0 eV from the measured one and its dE/dP 7 meV per GPa, though a soft crystal's error per GPa can be many times that."}, "notes": ["The remaining notes are on the crystal's structure and ground state.", "The gap in r²SCAN is typically 20 to 30% too narrow, by our tests."], "structure": {"cell": {"a": 8.192, "b": 5.647, "c": 14.971, "beta": 105.07}, "sites": [["Zn", "4e", 0, 0.2479, 0.25], ["Zn", "8f", 0.2323, 0.4456, 0.9323], ["P", "8f", 0.1597, 0.4296, 0.6286], ["O", "8f", 0.0074, 0.4702, 0.3542], ["O", "8f", 0.1191, 0.1942, 0.5779], ["O", "8f", 0.209, 0.0813, 0.2789], ["O", "8f", 0.2173, 0.3931, 0.0629]], "relaxed_in": "r²SCAN", "starting_structure": "a measured one from the Crystallography Open Database"}, "values": {"gap_slope_with_pressure_meV_per_GPa": 38.4, "gap_slope_with_log_volume_eV": -1.16, "least_direct_gap_slope_with_log_volume_eV": -1.16, "hydrostatic_bulk_modulus_GPa": 30.3}, "ground_state": {"method": "r²SCAN", "program": "dft", "energy_above_hull_meV_per_atom": 0, "band_gap_eV": 4.21, "magnetic_order": "none"}, "notes_on_the_results": {"notes": ["With 2% less and more volume (steps of 0.02 in ln V), and the shape and atoms relaxed, the pressure changes by +0.52 and −0.69 GPa, which is a bulk modulus of 30.3 GPa. Each 1% of volume changes a by 0.17%, b by −0.08% and c by 0.84%, and the angles too.", "The r²SCAN gap changes by +22 meV when squeezed and by −25 meV when stretched, so dE/d ln V is −1.16 eV and dE/dP is 38.4 meV per GPa.", "The gap stays direct, so the least direct gap has nearly the same slope."]}, "run_times": {"this_property": ["r²SCAN relaxation in a fixed cell, 9 runs (26 atoms, 120 k-points): from 13 s (1 step) to 31 s (6 steps) on 16 vCPUs (AMD EPYC), summing to 3.6 min.", "r²SCAN single point with band energies, 3 runs (26 atoms, bands at 39 k-points): from 7 s (32 k-points) to 9 s (24 k-points) on 16 vCPUs (AMD EPYC), summing to 25 s.", "Together these used 65 vCPU-minutes."]}}